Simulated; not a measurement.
{"formula": "Cu3VS4", "space_group": "P-43m", "property": "the optical frequencies, with the atoms that move in each", "method": {"name": "lattice dynamics at Γ, starting from the crystal as relaxed in vdW-DF3-opt2", "program": "VASP 6.6.1", "run_in": "vdW-DF3-opt2", "as_run": ["VASP calculated the vibrations at Γ from displacements in vdW-DF3-opt2, for the relaxed crystal."], "in_general": "The harmonic frequencies at the zone centre of the primitive cell are calculated in the ground state's own method and magnetic order, for a metal or an insulator. They leave out the longitudinal shift, anharmonicity and the rest of the zone, so they can't show that a crystal is stable. Against 15 or more crystals' measurements, r²SCAN's and HSE06's highest frequency was typically 2 or 3% off, more if soft. Our DFT code gives the force constants, or VASP the forces on displaced atoms, from which our own scripts take them. The scripts impose the crystal's symmetry and the acoustic sum rule, and find the modes."}, "notes": ["VASP calculated the vibrations at Γ from displacements in vdW-DF3-opt2, for the relaxed crystal."], "values": {"lowest_optical_vibration_at_Γ_in_cm⁻¹": 87, "highest_vibration_at_Γ_without_the_longitudinal_shift_in_cm⁻¹": 436}, "structure": {"cell": {"a": 5.355}, "sites": [["Cu", "3c", 0, 0.5, 0.5], ["V", "1b", 0.5, 0.5, 0.5], ["S", "4e", 0.2606, 0.2606, 0.2606]], "relaxed_in": "vdW-DF3-opt2", "starting_structure": "a measured one from the Crystallography Open Database"}, "notes_on_the_results": {"notes": ["Optical vibrations at Γ in cm⁻¹, each with the element that has the largest share of its kinetic energy: 87 (×3, 83% Cu), 160 (×3, 91% Cu), 210 (×3, 38% S), 276 (×3, 83% S), 292 (×3, 80% S), 309 (×2, 100% S), 377 (100% S), 436 (×3, 51% V). In a polar crystal these are the transverse frequencies.", "Each element's frequency in cm⁻¹, if one of its atoms moved in every primitive cell, all in step, with the other atoms held, as a root mean square over sites and directions: Cu 164, V 334 and S 295. The root mean square of all the frequencies at Γ, with the three acoustic ones as zero, is 260 cm⁻¹."]}, "run_times": {"this_calculation": ["VASP, vdW-DF3-opt2 forces in one displaced cell for Γ phonons, 8 runs (8 atoms, 128 k-points): 57 s to 1.8 min each on 16 vCPUs, summing to 11 min."]}}